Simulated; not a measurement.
{"formula": "Sn3Ge", "space_group": "P-4m2", "property": "a calculation that gave no result", "of": {"calculation": "a search for hops in a learned potential", "settings": {"ion": "Sn", "by": "vacancy"}}, "method": {"name": "a search for hops in a learned potential, for the crystal as relaxed in r²SCAN", "program": "UPET 0.3.1, and the DFT code"}, "notes": ["The remaining notes are on the crystal's structure and ground state.", "r²SCAN puts grey tin, the reference for Sn, about 0.1 eV per atom too far below white tin, the metal (against the real difference in Mehl et al., arXiv:2010.07168). So a metal's formation energy can be about 0.1 eV too high for each Sn atom, as our fit to measured intermetallics also finds, with a wide scatter. That changes its energy above the hull only where elemental Sn is a competing phase."], "structure": {"cell": {"a": 4.486, "c": 6.37}, "sites": [["Sn", "1a", 0, 0, 0], ["Sn", "2g", 0, 0.5, 0.266], ["Ge", "1c", 0.5, 0.5, 0.5]], "relaxed_in": "r²SCAN", "starting_structure": "an ordered model of a disordered alloy, made by putting other elements into a structure from the Materials Project or the Crystallography Open Database and relaxing it with the learned potential PET-OMat"}, "ground_state": {"method": "r²SCAN", "program": "dft", "energy_above_hull_meV_per_atom": 40, "magnetic_order": "none"}, "notes_on_the_results": {"notes": ["No barrier is given for Sn by vacancies in all three directions, since the lowest path that was found between Sn's own sites needs a hop of 4.35 Å, while Ge's lie 2.69 Å from them, so that a cycle of jumps through those, which isn't tried, may be lower. So DFT had no sound path to calculate. The search ran in the learned potential PET-MAD, in a supercell of 64 atoms that repeats every 12.7 Å, with the crystal's lattice held. The vacancy and its saddles were then relaxed again in a cell of 256 atoms (22.0 Å), whose energies are given. The vacancy is lowest at Sn1. It is 0.45 eV higher at Sn2. Energies are counted from the vacancy's lowest form. The vacancy's lowest hops are one from Sn1 to Sn2, of 2.81 Å along ⟨201⟩, with its saddle at 0.45 eV; one from Sn1 to Sn1, of 4.49 Å along a, at 1.43 eV; one from Sn2 to Sn2, of 4.64 Å along ⟨111⟩, at 1.85 eV; one from Sn2 to Sn2, of 4.35 Å along ⟨111⟩, at 1.97 eV; one from Sn2 to Sn2, of 4.49 Å along a, at 2.05 eV. Of 8 candidate hops, all were followed to a saddle, and 1 of those proved to be several hops in a row. As the potential relaxes them, without DFT, the hops that it followed to a saddle cross the crystal in all three directions at 1.97 eV, which fails a check and may be far off. That figure doesn't count as a value. Every barrier, place, length and energy here, but the perfect crystal's, comes from structures that the learned potential relaxed and DFT didn't. In the supercell the potential has 0.40 eV for the saddle that limits its own easiest path, and on the same structures, with no atom moved, a second potential, PET-OMat, has 0.17 eV."]}, "run_times": {"this_calculation": ["The learned potential PET-MAD, relaxations and nudged elastic bands for a vacancy's hops (63 atoms, at least 8 paths, minima and saddles relaxed again with 255 atoms): 6.4 min on 16 vCPUs (Intel Xeon)."]}}